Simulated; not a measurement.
{"formula": "AsI3F6", "space_group": "P-1", "property": "relaxed structure and formation energy", "method": {"name": "r²SCAN+rVV10", "program": "dft", "known_error": "On crystals of molecules or chains in our tests, it missed measured formation enthalpies by 0.07 eV per atom and volumes by 3% on average; but in 131 F-rich crystals, r²SCAN+rVV10, mostly without a U, made every volume smaller than the measured one, by 6% on average. Its competing phases and elements may have used any of our builds. Put on one zero, their energies agreed within 0.13 meV per atom in nine of ten, but about one magnetic run in fifty ended in another state."}, "notes": ["The values with spin–orbit coupling rest on a further run, with no atom moved. All the others leave it out.", "The hull is built from a list of measured and predicted phases of these elements, in the same method. Most of those were relaxed by a learned potential and then loosely by DFT, which in a few left the potential's cell as it was.", "The cohesive energy is relative to free atoms, and not to free molecules.", "A label such as I1 counts that element's sites, in the structure's order.", "The formation energy is relative to grey As, solid I₂ and F₂ molecules.", "Our list of phases has no other structure of this formula, so none was compared."], "caution": "Some of these results are doubtful; see the notes after them.", "values": {"formation_energy_eV_per_atom": -1.612, "energy_above_hull_meV_per_atom": 6, "cohesive_energy_eV_per_atom": 2.89, "band_gap_eV": 1.55, "gap_is_direct": false, "least_direct_gap_eV": 1.63, "density_g_per_cm3": 4.27, "volume_Å3_per_atom": 22.15, "magnetic_order": "none", "formation_energy_with_spin_orbit_eV_per_atom": -1.616, "band_gap_with_spin_orbit_eV": 1.51, "least_direct_gap_with_spin_orbit_eV": 1.59, "dimensions_of_bonding": 0, "is_polar": false, "nearest_neighbours_Å": {"As–F": 1.72, "I–F": 2.65, "I–I": 2.67}, "neighbours": {"As": "6 F at 1.72 to 1.76 Å [AsF₆ octahedron]", "I1": "1 F at 2.65 Å and 1 I at 2.69 Å (F–I–I 172°)", "I2": "2 I at 2.67 and 2.69 Å (102° apart)", "I3": "1 I at 2.67 Å", "F1, F2, F3, F4 and F6": "1 As at 1.72 to 1.75 Å", "F5": "1 As at 1.76 Å and 1 I at 2.65 Å (As–F–I 129°)"}, "lowest_mixture_of_other_formulas": [{"formula": "(I2)(AsF6)", "space_group": "P-1", "share_of_atoms": 0.6, "formation_energy_eV_per_atom": -1.796, "structure_is_by_analogy": true}, {"formula": "(I5)(AsF6)", "space_group": "C2/c", "share_of_atoms": 0.4, "formation_energy_eV_per_atom": -1.354, "structure_is_from": "the Materials Project"}], "energy_above_that_mixture_meV_per_atom": 6}, "measured": ["Measured at an unlisted temperature: a = 5.942 Å, b = 8.054 Å, c = 10.503 Å, α = 88.95°, β = 76.92° and γ = 79.65° (Passmore et al., Inorganic Chemistry 20, 2169, 1981; COD 4343792). The relaxed volume is 8.0% smaller. In the measured cell, the relaxed fractional coordinates put every atom within 0.22 Å of its measured place. One As atom's 6 nearest F in the measured crystal lie at a mean of 1.70 Å, and in the relaxed one the same atoms lie at a mean of 1.74 Å. Either the calculation or the measurement may be at fault, since published coordinates are often much less sure than the cell.", "Measured: volume 24.08 Å³/atom (diffraction)."], "structure": {"cell": {"a": 5.667, "b": 7.933, "c": 10.324, "alpha": 90.88, "beta": 77.01, "gamma": 78.87}, "sites": [["As", "2i", 0.0466, 0.2306, 0.1912], ["I", "2i", 0.2712, 0.2371, 0.5323], ["I", "2i", 0.3155, 0.159, 0.7797], ["I", "2i", 0.405, 0.6268, 0.166], ["F", "2i", 0.0259, 0.0425, 0.2756], ["F", "2i", 0.078, 0.4187, 0.1089], ["F", "2i", 0.1643, 0.8104, 0.8965], ["F", "2i", 0.1845, 0.6539, 0.6835], ["F", "2i", 0.2688, 0.269, 0.2772], ["F", "2i", 0.2873, 0.1135, 0.0681]], "relaxed_in": "r²SCAN+rVV10", "before_relaxation": {"source": "a measured one from the Crystallography Open Database", "space_group": "P-1", "cell": {"a": 5.942, "b": 8.054, "c": 10.503, "alpha": 88.95, "beta": 76.92, "gamma": 79.65}, "sites": [["As", "2i", 0.0525, 0.2247, 0.1935], ["I", "2i", 0.2785, 0.2373, 0.5396], ["I", "2i", 0.3175, 0.1703, 0.7843], ["I", "2i", 0.4038, 0.6199, 0.1785], ["F", "2i", 0.0402, 0.0376, 0.2663], ["F", "2i", 0.0765, 0.4097, 0.1213], ["F", "2i", 0.1398, 0.8112, 0.8952], ["F", "2i", 0.1669, 0.68, 0.6848], ["F", "2i", 0.2497, 0.257, 0.2834], ["F", "2i", 0.2814, 0.1247, 0.0731]]}}, "notes_on_the_results": {"notes": ["DFT reaches this structure both by itself and after a learned potential has taken the relaxation's first steps. No distortion of lower symmetry was looked for, except any that an order of spins or orbitals brings, so the crystal may be unstable against one.", "Its volume ends 8% smaller than in the measured structure from which it began. The calculation leaves out thermal and zero-point expansion.", "The strongest bonds, judged by their lengths, form separate AsI₃F₆ groups, and the shortest contact between those is F–F at 2.78 Å.", "No moments survive from a start with parallel spins.", "The band gap is indirect, from the zone-boundary point k = (0.5, 0, 0.5) to a point near k = (0.25, 0.34, −0.27). The least direct gap lies at the zone-boundary point k = (0.5, 0, 0.5). Here k is in the reciprocal axes of the conventional cell.", "In our tests on crystals of molecules, so narrow a gap in r²SCAN+rVV10 was typically 25 to 40% narrower than HSE06's, which may itself be too narrow."]}, "run_times": {"relaxation_and_ground_state": ["r²SCAN+rVV10 single point, 2 runs (20 atoms, 24 k-points, spin-polarised): 7 to 12 s each on 16 vCPUs (AMD EPYC).", "r²SCAN+rVV10 single point (20 atoms, 18 k-points): 13 s on 4 vCPUs (Intel Xeon 6975P-C).", "r²SCAN+rVV10 relaxation, 3 runs (20 atoms): from 9 s (24 k-points, 2 steps) to 15 s (24 k-points, 11 steps) on 16 vCPUs, summing to 36 s.", "r²SCAN+rVV10 relaxation, 2 runs (20 atoms, 16 k-points): 25 s (8 steps) and 25 s (6 steps) on 4 vCPUs (AMD EPYC 9R45).", "r²SCAN+rVV10 single point with band energies, 2 runs (20 atoms, 24 k-points): 24 s (bands at 109 k-points) and 30 s (bands at 68 k-points) on 16 vCPUs.", "r²SCAN+rVV10 single point with band energies (20 atoms, 24 k-points, bands at 15 k-points): 39 s on 4 vCPUs (Intel Xeon Platinum 8223CL).", "r²SCAN+rVV10+SOC single point with band energies (20 atoms, 18 k-points, bands at 14 k-points): 22 s on 16 vCPUs (AMD EPYC).", "Together these used 42 vCPU-minutes."]}}